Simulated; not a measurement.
{"material": "amorphous SiO₂/largely crystalline HfO₂ with an oxide layer of 50% Be and 50% Nb, at 10.9×10¹⁴ cations/cm²", "family": "thinner and thicker dipole layers between amorphous silica and largely crystalline hafnia", "design": {"dopant": "Nb", "codopant": "Be", "share": 50, "cations": 12}, "added_cations_1e14_per_cm2": {"Be": 5.44, "Nb": 5.44}, "method": "Learned potentials made this structure. NEP89 quenched the two films, and PET-MAD relaxed them, and then, with every mass set to 25 u, melted the middle of the stack at 5000 K, held it at 3200 K for 4.5 ps, cooled it to 1400 K in 9 ps and then to 100 K, and relaxed it. r²SCAN at 500 eV (PAW, Γ point, dipole correction) then relaxed it for up to 12 steps, towards 0.12 eV/Å. Atoms tagged 0 stayed where the potentials put them, and those tagged 2 moved as one body. The undoped stacks' and crystalline oxides' values were calculated beforehand in the DFT code, with the same PAW files. A threshold shift is the vacuum step of a blank, which is the same stack with a layer of HfO₂, less this stack's. The blank's layer has as many cations as this one. What HSE06 adds to the blank is taken from a blank with eight. No cell was tested for whether bonds still join the silica to the hafnia.", "check_against_measurements": "At this dose the method failed its check. With La, Al and Y, mean shifts from the blank were 0.37 V off, where predicting no shift gives 0.29, though the three came out in the measured order. From the stack with no layer, which wasn't the check's zero, they were 0.20 V off. The measured values were interpolated or scaled from other doses, and the other elements and quantities are unchecked at this one. No measured shift was compared for Be. No measured shift was compared for Nb.", "limits": "There is no silicon channel, gate metal or fixed charge, and the layer was put at the interface by hand. The potentials have no explicit long-range electrostatics. PET-MAD's energies favour large dipoles more than r²SCAN's do, so it probably exaggerates differences between layers. The slab's free faces can set its gap. The melt's height is fixed by an assumed volume for each oxide, which the added thickness mostly repeats.", "note": "This is one small glass. Its step scatters from glass to glass by 0.6 to 1.2 V, depending on the layer, so only the mean of many is a prediction. A state's shares are as the DFT code divides it among the atoms, and another division would give other shares.", "zero_of_the_shifts": "The blank only adds HfO₂ to HfO₂, which should shift nothing, yet its vacuum step lies 0.41 ± 0.05 V from that of the stack with no layer, for an unknown cause. So the zero of these shifts is unsure by about that much, and those from the blank were mostly more negative than the measured ones. This layer's mean shift is negative from the blank and positive from the stack with no layer, so the calculation doesn't show which way it moves a threshold.", "threshold_shift_of_all_cells_V": {"mean": -0.128, "standard_error": 0.07, "cells": 126, "mean_from_the_stack_with_no_layer": 0.292}, "r2SCAN": {"vacuum_step_hafnia_less_silica_eV": -1.961, "slab_gap_eV": 1.878, "highest_filled_state_shares": {"O": 0.94, "Si": 0.04, "Hf": 0.0, "Nb": 0.0, "Be": 0.02}, "lowest_empty_state_shares": {"O": 0.29, "Si": 0.0, "Hf": 0.02, "Nb": 0.68, "Be": 0.0}, "threshold_shift_V": 0.016, "largest_force_left_eV_per_angstrom": 0.075, "dopants": {"Be": {"effective_coordination_number": 3.38, "oxygen_bond_angstrom": 1.586, "share_of_its_oxygens_on_Si": 0.33, "share_of_its_oxygens_on_Hf": 0.39}, "Nb": {"effective_coordination_number": 4.7, "oxygen_bond_angstrom": 1.926, "share_of_its_oxygens_on_Si": 0.21, "share_of_its_oxygens_on_Hf": 0.46}}, "Si_O_Si_bridges": 42, "oxygens_on_one_Si": 12, "O_O_bonds": 0}, "structure_from_the_learned_potentials": {"cell_angstrom": [10.5, 10.5, 30.0], "elements": "O O O O O Si Si O O O O O O O Si O O Si O O O Si Si Si Si O O Si O O O Si O Si O O O O O O O Si O O O Si O Si O O Si Si O O Si O Si O O Si Si O O O Si O Si O O Si O Si Hf Hf Hf Hf Hf O O O O Hf O O Hf O Hf Hf Hf O O O O Hf O Hf O O O O O O O O O O O O O O O Hf Hf O Hf O Hf O O O Hf O Hf O O O O Hf O Hf O Hf Hf Hf O O O O O O O O O Hf O Nb Nb O O O O Nb Be O O Be Be Be O O O Nb Be Nb O O O O O Nb O O O O O O Be", "tags": "111011110011111000011110100010110000011011011000010000010010110001100001212121212122212122111222111222212211211212212212111122111111212212212211111111111111111111111111111111111", "positions_angstrom": [[5.874, 8.154, 13.554], [2.172, 7.542, 10.82], [2.445, 4.641, 10.116], [6.349, 4.383, 5.943], [6.93, 8.874, 9.61], [5.187, 6.783, 13.149], [2.252, 7.433, 12.476], [7.8, 7.258, 11.544], [3.03, 7.819, 6.295], [0.044, 4.913, 8.673], [0.224, 0.332, 10.026], [9.83, 1.064, 12.345], [7.738, 9.79, 12.143], [5.468, 6.204, 11.679], [3.018, 10.27, 12.245], [4.617, 9.996, 6.463], [5.6, 1.878, 5.949], [1.66, 4.864, 8.73], [2.139, 3.711, 7.697], [3.531, 6.59, 13.144], [7.618, 4.711, 11.369], [7.127, 0.88, 15.945], [2.477, 8.77, 9.672], [7.954, 4.515, 6.207], [6.891, 6.061, 10.933], [3.749, 8.804, 8.644], [10.024, 2.492, 7.629], [2.183, 3.877, 6.076], [6.345, 2.928, 10.057], [4.959, 3.397, 8.022], [1.21, 2.615, 10.868], [7.665, 3.142, 10.944], [3.728, 3.622, 5.646], [8.817, 10.15, 6.343], [9.662, 0.844, 5.611], [1.021, 2.878, 5.481], [1.15, 9.013, 8.642], [1.842, 0.841, 12.392], [6.559, 6.314, 9.368], [2.187, 6.271, 8.134], [2.482, 8.924, 13.004], [2.711, 3.222, 10.867], [5.723, 0.973, 8.422], [9.41, 8.664, 10.212], [2.998, 9.951, 10.644], [6.803, 7.678, 8.494], [1.872, 5.429, 5.668], [10.202, 9.527, 9.126], [5.679, 7.827, 7.325], [3.813, 2.292, 10.1], [5.149, 3.364, 6.395], [10.038, 2.383, 6.001], [9.385, 9.998, 7.844], [8.171, 4.303, 7.822], [5.798, 0.552, 6.84], [3.352, 3.676, 12.347], [9.48, 3.697, 8.571], [8.848, 3.365, 5.461], [7.552, 2.107, 12.125], [4.233, 8.568, 7.13], [7.945, 8.733, 10.912], [8.995, 3.06, 9.974], [7.244, 10.468, 6.46], [8.555, 5.945, 5.69], [9.135, 7.288, 6.41], [1.121, 4.415, 19.43], [5.178, 2.323, 9.193], [8.223, 7.359, 7.769], [0.26, 7.228, 6.587], [1.817, 6.752, 6.623], [8.934, 8.699, 5.608], [0.575, 1.171, 11.391], [0.815, 1.349, 24.103], [5.012, 4.95, 20.389], [3.409, 3.099, 23.018], [10.269, 8.397, 20.392], [8.658, 6.599, 22.995], [3.637, 3.065, 20.883], [2.293, 4.848, 22.722], [6.18, 3.336, 20.527], [7.538, 4.85, 22.71], [2.469, 2.963, 19.252], [4.78, 3.103, 24.491], [7.222, 10.093, 24.528], [6.074, 1.347, 24.114], [1.006, 9.84, 20.801], [3.41, 6.601, 23.015], [3.922, 1.504, 16.592], [8.656, 10.099, 22.994], [1.966, 3.096, 24.539], [1.344, 1.307, 19.023], [8.77, 6.568, 20.716], [3.765, 8.44, 18.699], [6.075, 4.849, 24.111], [10.024, 3.098, 24.47], [0.819, 4.846, 24.105], [2.546, 3.198, 17.166], [8.821, 4.86, 18.518], [4.431, 4.668, 16.279], [4.819, 1.355, 22.533], [4.82, 8.349, 22.531], [7.223, 6.599, 24.526], [1.965, 6.599, 24.532], [3.718, 10.127, 20.826], [7.539, 8.348, 22.707], [10.066, 1.352, 22.513], [7.136, 1.499, 19.358], [8.828, 3.245, 20.829], [10.067, 8.353, 22.515], [9.779, 2.162, 17.828], [4.271, 10.25, 15.544], [6.076, 8.346, 24.11], [7.592, 6.726, 19.004], [7.223, 3.1, 24.528], [0.818, 8.35, 24.102], [3.585, 6.646, 20.765], [3.408, 10.102, 23.014], [4.779, 10.102, 24.486], [6.156, 6.578, 20.57], [1.964, 10.1, 24.535], [3.62, 8.696, 16.61], [8.276, 8.714, 14.686], [5.243, 1.44, 20.442], [6.13, 10.112, 20.63], [10.025, 6.6, 24.469], [4.779, 6.6, 24.491], [5.034, 7.387, 16.235], [5.032, 8.369, 20.391], [0.744, 6.546, 20.617], [2.161, 6.457, 19.242], [3.615, 4.793, 18.879], [9.915, 4.865, 20.378], [8.656, 3.1, 22.995], [2.308, 9.98, 19.411], [2.291, 1.351, 22.72], [10.067, 4.847, 22.517], [2.48, 10.472, 17.272], [2.294, 8.353, 22.722], [4.817, 4.854, 22.532], [8.985, 8.36, 18.666], [10.023, 10.105, 24.468], [7.538, 1.348, 22.716], [8.802, 9.849, 20.796], [7.642, 10.044, 19.234], [5.854, 1.568, 16.687], [8.792, 8.485, 16.359], [1.212, 6.426, 15.356], [4.41, 0.21, 12.867], [7.521, 4.641, 16.021], [6.439, 8.419, 18.911], [7.585, 7.108, 16.896], [0.576, 0.956, 17.128], [7.119, 9.215, 13.626], [1.142, 1.853, 15.649], [6.064, 5.462, 18.281], [1.421, 3.417, 15.885], [5.086, 10.497, 14.176], [7.581, 2.747, 20.132], [2.167, 5.952, 17.154], [1.272, 8.26, 18.834], [10.494, 4.24, 16.075], [8.93, 3.652, 16.828], [8.36, 0.85, 12.272], [3.833, 4.19, 14.086], [6.641, 0.158, 14.53], [5.45, 5.464, 14.177], [7.675, 10.181, 16.99], [8.231, 2.078, 15.828], [2.159, 7.982, 15.536], [5.97, 5.747, 16.4], [4.048, 2.548, 14.791], [4.073, 1.552, 18.756], [10.261, 9.892, 16.668], [2.12, 4.539, 14.853], [10.143, 7.066, 16.016], [1.081, 6.721, 13.413], [3.224, 4.73, 17.275]]}, "structure_after_r2SCAN": {"cell_angstrom": [10.5, 10.5, 30.0], "elements": "O O O O O Si Si O O O O O O O Si O O Si O O O Si Si Si Si O O Si O O O Si O Si O O O O O O O Si O O O Si O Si O O Si Si O O Si O Si O O Si Si O O O Si O Si O O Si O Si Hf Hf Hf Hf Hf O O O O Hf O O Hf O Hf Hf Hf O O O O Hf O Hf O O O O O O O O O O O O O O O Hf Hf O Hf O Hf O O O Hf O Hf O O O O Hf O Hf O Hf Hf Hf O O O O O O O O O Hf O Nb Nb O O O O Nb Be O O Be Be Be O O O Nb Be Nb O O O O O Nb O O O O O O Be", "tags": "111011110011111000011110100010110000011011011000010000010010110001100001212121212122212122111222111222212211211212212212111122111111212212212211111111111111111111111111111111111", "positions_angstrom": [[5.629, 8.191, 13.413], [2.141, 7.492, 10.709], [2.419, 4.61, 10.11], [6.349, 4.383, 5.943], [6.918, 8.886, 9.58], [5.014, 6.772, 13.023], [2.119, 7.371, 12.344], [7.724, 7.277, 11.54], [3.03, 7.819, 6.295], [0.044, 4.913, 8.673], [0.151, 0.329, 10.031], [9.753, 1.046, 12.348], [7.677, 9.811, 12.051], [5.371, 6.218, 11.567], [2.891, 10.217, 12.176], [4.617, 9.996, 6.463], [5.6, 1.878, 5.949], [1.66, 4.864, 8.73], [2.139, 3.711, 7.697], [3.373, 6.513, 13.029], [7.556, 4.728, 11.383], [6.893, 0.794, 15.716], [2.455, 8.742, 9.618], [7.954, 4.515, 6.207], [6.838, 6.069, 10.911], [3.749, 8.804, 8.644], [10.024, 2.492, 7.629], [2.183, 3.877, 6.076], [6.257, 2.936, 10.107], [4.959, 3.397, 8.022], [1.164, 2.565, 10.844], [7.611, 3.162, 10.939], [3.728, 3.622, 5.646], [8.817, 10.15, 6.343], [9.662, 0.844, 5.611], [1.021, 2.878, 5.481], [1.15, 9.013, 8.642], [1.737, 0.789, 12.418], [6.566, 6.307, 9.342], [2.187, 6.271, 8.134], [2.367, 8.848, 12.917], [2.665, 3.144, 10.758], [5.723, 0.973, 8.422], [9.409, 8.622, 10.192], [2.85, 9.955, 10.586], [6.803, 7.678, 8.494], [1.872, 5.429, 5.668], [10.202, 9.527, 9.126], [5.679, 7.827, 7.325], [3.732, 2.204, 9.984], [5.149, 3.364, 6.395], [10.038, 2.383, 6.001], [9.385, 9.998, 7.844], [8.171, 4.303, 7.822], [5.798, 0.552, 6.84], [3.359, 3.589, 12.193], [9.48, 3.697, 8.571], [8.848, 3.365, 5.461], [7.521, 2.138, 12.132], [4.233, 8.568, 7.13], [7.937, 8.728, 10.864], [8.945, 3.077, 9.971], [7.244, 10.468, 6.46], [8.555, 5.945, 5.69], [9.135, 7.288, 6.41], [0.712, 4.25, 19.124], [5.153, 2.307, 9.174], [8.223, 7.359, 7.769], [0.26, 7.228, 6.587], [1.817, 6.752, 6.623], [8.934, 8.699, 5.608], [0.498, 1.149, 11.397], [0.31, 1.189, 23.745], [4.58, 4.81, 20.039], [2.905, 2.939, 22.66], [9.84, 8.239, 20.059], [8.153, 6.439, 22.636], [3.171, 2.887, 20.535], [1.789, 4.688, 22.364], [5.729, 3.192, 20.2], [7.034, 4.69, 22.352], [2.046, 2.797, 18.884], [4.276, 2.943, 24.133], [6.718, 9.933, 24.17], [5.57, 1.187, 23.756], [0.544, 9.702, 20.424], [2.906, 6.441, 22.657], [3.682, 1.369, 16.294], [8.151, 9.939, 22.636], [1.462, 2.937, 24.181], [0.961, 1.139, 18.647], [8.31, 6.396, 20.393], [3.358, 8.344, 18.342], [5.57, 4.689, 23.753], [9.52, 2.939, 24.112], [0.315, 4.686, 23.747], [2.168, 3.015, 16.789], [8.495, 4.779, 18.154], [4.09, 4.558, 16.004], [4.315, 1.195, 22.174], [4.316, 8.189, 22.173], [6.719, 6.439, 24.168], [1.461, 6.439, 24.173], [3.231, 9.967, 20.469], [7.035, 8.188, 22.349], [9.562, 1.192, 22.155], [6.707, 1.347, 19.051], [8.358, 3.108, 20.471], [9.563, 8.193, 22.157], [9.574, 2.193, 17.497], [4.096, 10.097, 15.335], [5.572, 8.186, 23.752], [7.154, 6.592, 18.704], [6.718, 2.94, 24.17], [0.314, 8.19, 23.744], [3.118, 6.487, 20.399], [2.904, 9.942, 22.656], [4.274, 9.942, 24.128], [5.695, 6.449, 20.258], [1.46, 9.94, 24.177], [3.274, 8.562, 16.292], [8.044, 8.596, 14.463], [4.802, 1.302, 20.118], [5.662, 9.968, 20.295], [9.521, 6.44, 24.111], [4.274, 6.441, 24.133], [4.657, 7.234, 15.969], [4.578, 8.236, 20.049], [0.283, 6.38, 20.285], [1.702, 6.242, 18.908], [3.201, 4.611, 18.534], [9.478, 4.707, 20.031], [8.152, 2.94, 22.637], [1.85, 9.807, 19.03], [1.787, 1.191, 22.362], [9.563, 4.687, 22.159], [2.112, 10.384, 16.866], [1.79, 8.193, 22.363], [4.313, 4.694, 22.174], [8.573, 8.205, 18.344], [9.518, 9.945, 24.11], [7.034, 1.188, 22.358], [8.347, 9.676, 20.465], [7.2, 9.907, 18.915], [5.612, 1.506, 16.412], [8.53, 8.328, 16.134], [0.864, 6.231, 15.058], [4.312, 0.135, 12.711], [7.17, 4.447, 15.748], [6.012, 8.274, 18.592], [7.197, 6.962, 16.588], [0.265, 0.879, 16.692], [6.964, 9.197, 13.438], [0.71, 1.77, 15.184], [5.69, 5.277, 18.011], [1.091, 3.295, 15.449], [4.948, 10.25, 13.99], [7.116, 2.616, 19.778], [1.778, 5.748, 16.834], [0.855, 8.057, 18.494], [10.225, 4.221, 15.652], [8.689, 3.586, 16.481], [8.283, 0.855, 12.247], [3.669, 4.117, 13.931], [6.467, 0.07, 14.307], [5.311, 5.425, 14.012], [7.371, 10.067, 16.748], [8.029, 1.944, 15.554], [1.784, 7.799, 15.307], [5.683, 5.631, 16.118], [3.811, 2.43, 14.555], [3.709, 1.429, 18.41], [9.928, 9.782, 16.383], [1.872, 4.418, 14.502], [9.792, 6.902, 15.75], [0.88, 6.628, 13.142], [2.849, 4.553, 16.948]]}, "run_times": ["melt and quench of 2 cells with the learned potential PET-MAD, 64 runs (177 atoms): 2,100 to 5,420 s each on 4 vCPUs (AMD EPYC, Intel Xeon).", "r²SCAN relaxation, 127 runs (177 atoms): 115 to 738 s each on 16 vCPUs (AMD EPYC, Intel Xeon).", "HSE06 single point, 4 runs (177 atoms): 435 to 541 s each on 16 vCPUs (AMD EPYC)."]}